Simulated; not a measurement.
{"material": "amorphous Hf₅₃Si₂₄Al₂₃ oxide", "family": "amorphous high-κ oxides", "design": {"base": "Hf", "second": "Al", "second_percent": 23, "third": "Si", "third_percent": 24, "fourth": null, "fourth_percent": 0, "nitrogen": 0}, "nominal_atomic_percent": {"Al": 7.97, "Hf": 18.37, "O": 65.34, "Si": 8.32}, "method": "One cell of this glass, which learned potentials quenched from the melt and DFT then relaxed. One cell's values scatter about the glass's. Springs kept the hot anions from pairing. So fast a quench leaves more disorder than a real glass has, and the composition may really crystallise or unmix. VASP then calculated the cells in r²SCAN+rVV10 at one k-point, without spin. A learned potential proposes how the ions follow a strain or a field, and directions in which it slides are pinned. That can leave one cell's modulus a fifth too high. The moduli are Voigt's averages, an upper bound. Neighbours are counted within 1.32 times the cation's usual distance to its three nearest anions, and their means are over the cations. The mean bond length averages each kind of bond's median. The formation energy is from the elements' crystals and molecules, with no correction. The electrons' responses are plain r²SCAN's. The spectrum is of independent electrons on a finer mesh, with the empty bands raised by HSE06's shift. Tauc's line is fitted where α is 30,000 to 200,000 per cm, and no gap is given where it ends well below the cells' lowest transitions. The index is at 633 nm, from ε∞ in a finite field, with that spectrum's dispersion.", "check_against_measurements": {"summary": "Against measurements on dense films and bulk glasses of oxides and oxynitrides, this method's mean error, and its root-mean-square error in a change, were: density 1% low and 5% (45 cases); Young's modulus 18% low and 21% (29 cases); index 1% high and 3% (34 cases); dielectric constant κ 3% low and 37% (76 cases); Tauc gap 13% low and 23% (31 cases, and 1 with no value). Over amorphous materials of all sorts, they were 1% high and 2% for 50 bond lengths, and 1% high and 13% for 53 coordination numbers. No formation energy or thermal conductivity was compared.", "properties": {"density": {"bar": "met", "least_change_taken_as_resolved": "12%"}, "Young's modulus": {"bar": "missed, with an error in a change of 21% (23% among films), against a bar of 11% and 64% for predicting no change", "least_change_taken_as_resolved": "26%"}, "refractive index": {"bar": "missed, with an error in a change of 4.1% among films, against a bar of 3.5% and 19% for predicting no change", "least_change_taken_as_resolved": "7%"}, "dielectric constant κ": {"bar": "missed, with an error in a change of 37% (45% among films), against a bar of 15% and 90% for predicting no change", "least_change_taken_as_resolved": "57%"}, "Tauc gap": {"bar": "missed, with an error in a change of 23%, against a bar of 9% and 39% for predicting no change", "least_change_taken_as_resolved": "26%"}, "mean bond length": {"bar": "missed, with an error in a change of 2.7% among films, against a bar of 2% and 22% for predicting no change", "least_change_taken_as_resolved": "4%"}, "mean coordination number": {"bar": "missed, with an error in a change of 13% (15% among films), against a bar of 10% and 69% for predicting no change", "least_change_taken_as_resolved": "17%"}}}, "atoms_in_the_cell": {"Al": 8, "Hf": 18, "O": 64, "Si": 8}, "density_g_per_cm3": 6.605, "youngs_modulus_gpa": 123.076, "mean_coordination": 5.265, "mean_bond_length_angstrom": 1.964, "formation_energy_ev_per_atom": -3.392, "bulk_modulus_gpa": 99.94, "shear_modulus_gpa": 47.529, "failures": [], "structure_from_the_learned_potential": {"cubic_cell_side_angstrom": 10.593, "positions_angstrom": {"Al": [[9.48, 9.764, 8.674], [4.095, 5.926, 9.071], [5.813, 4.683, 1.127], [8.238, 1.429, 8.011], [5.286, 2.23, 6.478], [6.556, 0.038, 9.913], [0.386, 1.695, 7.486], [6.121, 7.469, 0.021]], "Hf": [[5.932, 8.171, 7.674], [0.168, 0.603, 3.382], [3.491, 9.646, 9.643], [9.346, 6.947, 2.88], [3.927, 2.412, 9.918], [9.206, 6.619, 10.409], [3.672, 6.48, 6.085], [9.06, 8.991, 5.515], [1.68, 4.085, 4.551], [6.988, 4.843, 8.383], [1.458, 4.349, 0.749], [8.676, 3.121, 0.046], [6.703, 4.669, 5.039], [3.634, 10.239, 2.78], [6.837, 8.937, 2.399], [9.486, 3.87, 3.213], [1.126, 7.816, 7.981], [4.047, 6.709, 2.894]], "O": [[6.237, 3.778, 6.843], [9.908, 8.276, 9.466], [7.115, 0.263, 2.566], [0.226, 2.481, 4.11], [5.514, 1.408, 10.225], [2.815, 6.704, 7.989], [4.3, 0.774, 6.432], [2.674, 4.572, 6.399], [1.877, 8.35, 10.038], [9.12, 2.174, 2.147], [9.378, 2.1, 6.698], [8.18, 8.412, 3.727], [7.304, 3.859, 1.227], [5.415, 4.735, 9.93], [1.84, 7.631, 5.851], [2.842, 5.766, 4.21], [7.225, 6.941, 9.31], [0.064, 3.182, 0.159], [5.374, 2.974, 4.769], [4.664, 1.336, 2.757], [7.051, 1.371, 6.484], [0.368, 9.343, 4.362], [2.698, 6.387, 1.249], [1.546, 0.996, 6.424], [3.835, 9.627, 0.978], [2.802, 0.883, 9.588], [5.279, 6.05, 7.62], [4.619, 8.199, 6.277], [7.521, 8.498, 6.572], [0.709, 6.111, 10.281], [9.756, 7.09, 5.05], [8.94, 0.391, 4.802], [10.272, 9.219, 7.146], [2.993, 3.168, 0.895], [8.107, 5.441, 6.549], [5.328, 9.79, 8.74], [10.346, 4.664, 5.226], [6.524, 9.172, 0.391], [2.835, 9.935, 4.981], [0.902, 4.515, 2.718], [2.591, 8.201, 3.275], [9.601, 10.316, 1.997], [4.87, 4.155, 2.531], [8.016, 1.033, 0.202], [1.847, 0.383, 2.534], [8.165, 5.402, 3.741], [2.538, 9.531, 7.678], [2.969, 2.798, 3.966], [8.081, 7.482, 1.349], [8.04, 2.991, 4.535], [1.153, 3.144, 7.979], [9.486, 5.332, 1.566], [4.628, 7.519, 9.682], [3.97, 2.857, 7.825], [10.491, 6.31, 7.434], [9.999, 0.874, 8.708], [7.801, 10.363, 8.603], [5.626, 6.465, 1.447], [2.888, 4.536, 9.256], [5.07, 8.553, 3.154], [8.709, 4.913, 9.524], [5.293, 6.025, 4.646], [0.292, 7.645, 1.691], [7.659, 2.833, 8.865]], "Si": [[1.456, 7.279, 0.617], [8.325, 1.729, 5.491], [1.832, 8.679, 4.623], [8.401, 0.754, 1.739], [4.467, 2.796, 3.393], [2.868, 0.07, 6.488], [9.675, 5.842, 6.133], [2.59, 3.779, 7.806]]}}, "structure_relaxed_by_dft": {"cubic_cell_side_angstrom": 10.555, "positions_angstrom": {"Al": [[9.46, 9.748, 8.66], [4.085, 5.913, 9.047], [5.816, 4.658, 1.135], [8.2, 1.426, 7.975], [5.266, 2.224, 6.455], [6.529, 0.032, 9.866], [0.38, 1.702, 7.468], [6.128, 7.441, 0.026]], "Hf": [[5.908, 8.138, 7.651], [0.132, 0.606, 3.317], [3.479, 9.64, 9.613], [9.308, 6.923, 2.875], [3.899, 2.411, 9.895], [9.182, 6.592, 10.362], [3.656, 6.463, 6.061], [9.03, 8.962, 5.499], [1.663, 4.071, 4.553], [6.965, 4.814, 8.354], [1.468, 4.353, 0.761], [8.672, 3.111, 0.033], [6.674, 4.645, 5.006], [3.619, 10.198, 2.786], [6.81, 8.901, 2.39], [9.452, 3.848, 3.185], [1.12, 7.795, 7.966], [4.044, 6.684, 2.884]], "O": [[6.205, 3.765, 6.814], [9.895, 8.26, 9.439], [7.069, 0.27, 2.564], [0.228, 2.469, 4.088], [5.459, 1.372, 10.197], [2.804, 6.675, 7.971], [4.296, 0.765, 6.413], [2.668, 4.563, 6.379], [1.888, 8.332, 10.001], [9.122, 2.118, 2.144], [9.344, 2.086, 6.662], [8.16, 8.397, 3.714], [7.304, 3.821, 1.246], [5.406, 4.708, 9.903], [1.82, 7.607, 5.834], [2.822, 5.748, 4.193], [7.225, 6.903, 9.275], [0.094, 3.151, 0.185], [5.353, 2.955, 4.753], [4.658, 1.328, 2.737], [7.019, 1.363, 6.456], [0.349, 9.316, 4.327], [2.701, 6.358, 1.231], [1.549, 1.011, 6.413], [3.828, 9.58, 0.983], [2.739, 0.904, 9.553], [5.259, 6.024, 7.593], [4.597, 8.186, 6.251], [7.516, 8.424, 6.566], [0.717, 6.096, 10.22], [9.726, 7.063, 5.034], [8.897, 0.383, 4.762], [10.244, 9.218, 7.125], [3.006, 3.177, 0.932], [8.065, 5.418, 6.522], [5.304, 9.768, 8.695], [10.293, 4.63, 5.217], [6.517, 9.146, 0.382], [2.815, 9.901, 4.955], [0.893, 4.522, 2.721], [2.573, 8.162, 3.255], [9.532, 10.223, 1.943], [4.872, 4.154, 2.541], [7.964, 1.039, 0.183], [1.833, 0.376, 2.515], [8.136, 5.389, 3.718], [2.533, 9.494, 7.653], [2.952, 2.783, 3.958], [8.036, 7.438, 1.337], [8.003, 2.978, 4.498], [1.121, 3.168, 7.948], [9.46, 5.304, 1.535], [4.638, 7.502, 9.641], [3.95, 2.846, 7.8], [10.442, 6.287, 7.424], [9.952, 0.902, 8.699], [7.775, 10.319, 8.56], [5.613, 6.438, 1.44], [2.882, 4.517, 9.245], [5.047, 8.525, 3.164], [8.705, 4.873, 9.473], [5.27, 6.015, 4.63], [0.287, 7.611, 1.675], [7.605, 2.82, 8.833]], "Si": [[1.461, 7.26, 0.608], [8.287, 1.719, 5.457], [1.807, 8.645, 4.597], [8.349, 0.732, 1.712], [4.445, 2.784, 3.378], [2.862, 0.068, 6.465], [9.633, 5.817, 6.118], [2.573, 3.774, 7.786]]}}, "run_times": ["melt and quench on the learned potential PET-MAD-S 1.6 (with VASP's single points, to correct its pressure), 6 runs (98 to 104 atoms): 7,144 to 7,843 s each on 4 vCPUs (AMD EPYC).", "r²SCAN+rVV10 relaxation in VASP, 6 runs (98 to 104 atoms): 262 to 444 s each on 16 vCPUs (AMD EPYC, Intel Xeon).", "r²SCAN response to a field in VASP, 4 runs (98 to 104 atoms): 862 to 2,212 s each on 16 vCPUs (AMD EPYC).", "r²SCAN+rVV10 force constants in VASP, 4 runs (98 to 104 atoms): 437 to 877 s each on 16 vCPUs (AMD EPYC).", "r²SCAN+rVV10 elastic constants in VASP, 6 runs (98 to 104 atoms): 716 to 1,465 s each on 16 vCPUs (AMD EPYC, Intel Xeon).", "HSE06 levels in VASP, 4 runs (98 to 104 atoms): 113 to 234 s each on 16 vCPUs (AMD EPYC, Intel Xeon).", "r²SCAN optical spectrum in VASP, 4 runs (98 to 104 atoms): 467 to 916 s each on 16 vCPUs (AMD EPYC)."]}